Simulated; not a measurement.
{"formula": "HfCo4Al8", "space_group": "I4/mmm", "property": "plasma frequency and Fermi velocity", "method": {"name": "r²SCAN", "program": "The DFT code and BoltzTraP2 26.3.1", "known_error": "In our tests on 28 metals, its plasma frequencies missed the measured ones by 13% in the median and were mostly too high, most of all in the magnets Fe and FeSn, at 1.7 and 2.6 times the measured."}, "notes": ["BoltzTraP2 interpolated the bands from 780 irreducible k-points. The sums over the Fermi surface are at 300 K, without spin–orbit coupling. The plasma frequency is Drude's, unscreened. All electrons are taken to have one mean free path λ, which isn't calculated. Correlations that make electrons heavier are left out.", "The remaining notes are on the crystal's structure and ground state.", "r²SCAN puts the magnetic metals Cr, Fe and Co too low in energy beside many of their compounds, so one that has been made can seem unstable, most of all where that element is among its competing phases."], "values": {"plasma_frequency_eV": 3.18, "rms_fermi_velocity_1e5_m_per_s": 3.19, "resistivity_times_mean_free_path_1e-16_ohm_m2": 17.0, "lowest_plasma_frequency_eV": 2.98, "highest_plasma_frequency_eV": 3.28, "resistivity_times_mean_free_path_along_best_axis_1e-16_ohm_m2": 16.4, "resistivity_times_mean_free_path_along_worst_axis_1e-16_ohm_m2": 18.2}, "structure": {"cell": {"a": 8.356, "c": 5.006}, "sites": [["Hf", "2a", 0, 0, 0], ["Co", "8f", 0.25, 0.25, 0.25], ["Al", "8i", 0.3365, 0, 0], ["Al", "8j", 0.2803, 0.5, 0]], "relaxed_in": "r²SCAN", "starting_structure": "a calculated one from the Alexandria database"}, "ground_state": {"method": "r²SCAN", "program": "dft", "energy_above_hull_meV_per_atom": 42, "magnetic_order": "none"}, "notes_on_the_results": {"notes": ["The plasma frequency is 3.28 eV in the ab plane and 2.98 along c, with a root mean square of 3.18. On their own k-mesh, these sums have 0.51 states per eV and atom at the Fermi level.", "The resistivity times λ is 16.4 × 10⁻¹⁶ Ω m² in the ab plane and 18.2 along c, with a harmonic mean of 17.0."]}, "run_times": {"this_property": ["r²SCAN single point with band energies (13 atoms, 256 k-points, bands at 60 k-points): 22 s on 4 vCPUs (Intel Xeon).", "r²SCAN single point with band energies, 6 runs (13 atoms, 256 k-points): from 9 s (bands at 120 k-points) to 21 s (bands at 780 k-points) on 16 vCPUs (AMD EPYC), summing to 81 s.", "BoltzTraP2, band interpolation and Boltzmann transport, 4 runs (13 atoms, 9 bands): from 4 s (60 irreducible k-points) to 8 s (780 irreducible k-points) on 4 vCPUs (AMD EPYC), summing to 21 s.", "Together these used 24 vCPU-minutes."]}}